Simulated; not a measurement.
{"formula": "Fe6AlSi", "space_group": "P4/mmm", "property": "surface energy and work function", "of": {"face": "(0 0 1)", "terminations": ["2 Fe, with FeSi at 1.77 Å beneath it as cut", "FeAl, with 2 Fe at 1.85 Å beneath it as cut"]}, "method": {"name": "r²SCAN on a slab", "program": "dft", "known_error": "In our r²SCAN tests on four faces of Fe and Ni, work functions were 0.25 to 1.0 eV too low, and Fe's mean surface energy matched measurement; other magnets' are untested."}, "notes": ["The slab was started in the crystal's magnetic order, and no other was tried at the face.", "The surface stress is rough: in our test on one face of a metal, it went from 0.8 to 1.9 N/m with the mesh and the thickness.", "The moments are sizes, for each element's outermost atoms, however deep those lie. Each is within a sphere whose radius is about 0.4 of its atom's shortest bond, so a change in that bond at the face changes the value by that alone.", "The cut breaks 30.7 Fe–Al (2.59 Å) and 30.7 Fe–Fe (2.59 Å) bonds per nm², for the two new faces together.", "The slab's two sides differ, so its energy and stress are their means, and any pair of numbers is in the order of the terminations.", "The slab is bare and stoichiometric. A learned potential (PET-OMat) chose its cut and starting positions, from which r²SCAN relaxed it, with its middle held. A reconstruction may have been missed, and no other thickness was tried.", "The remaining notes are on the crystal's structure and ground state.", "r²SCAN puts the magnetic metals Cr, Fe and Co too low in energy beside many of their compounds, so one that has been made can seem unstable, most of all where that element is among its competing phases.", "r²SCAN can give a metal moments that are too large, or that the real one lacks, and can choose the wrong order."], "values": {"mean_surface_energy_J_per_m2": 2.34, "work_function_eV": [4.74, 4.59], "mean_tensile_surface_stress_averaged_over_directions_N_per_m": 2.1, "outer_atoms_move_out_from_slab_middle_A": [{"Fe": -0.03}, {"Fe": -0.1, "Al": 0.1}], "moment_within_spheres_of_topmost_atoms_μB": [{"Fe": 2.97}, {"Fe": 2.76}], "their_moment_within_spheres_in_the_crystal_μB": [{"Fe": 2.57}, {"Fe": 2.63}]}, "structure": {"cell": {"a": 3.609, "c": 7.251}, "sites": [["Fe", "1a", 0, 0, 0], ["Fe", "1b", 0, 0, 0.5], ["Fe", "4i", 0, 0.5, 0.2554], ["Al", "1c", 0.5, 0.5, 0], ["Si", "1d", 0.5, 0.5, 0.5]], "relaxed_in": "r²SCAN", "starting_structure": "a guess, made by putting other elements into another crystal's structure, and relaxing or resizing it with learned potentials", "slab": {"atoms": 16, "thickness_A": 14.5, "surface_cell": {"a": 3.61, "b": 3.61, "gamma": 90.0}}}, "ground_state": {"method": "r²SCAN", "program": "dft", "energy_above_hull_meV_per_atom": 9, "magnetic_order": "ferromagnetic"}, "notes_on_the_results": {"notes": ["Another cut of this face gives 2.4 J/m², as the mean of its two sides."]}, "run_times": {"this_property": ["The learned potential PET-OMat, first guess at the structure, which DFT may not use (8 atoms): 9 s on 4 vCPUs (Intel Xeon).", "The learned potential PET-OMat, screening and relaxations of candidate slabs, 3 runs (at most 96 atoms): from 24 s (1 face) to 2.3 min (13 faces) on 16 vCPUs (AMD EPYC), summing to 3.2 min.", "r²SCAN relaxation in a fixed cell, 4 runs (spin-polarised, cell with vacuum): from 27 s (16 atoms, 100 k-points, 5 steps) to 1.7 min (40 atoms, 40 k-points, 5 steps) on 16 vCPUs (AMD EPYC), summing to 3.7 min.", "r²SCAN single point, 7 runs (spin-polarised): from 12 s (8 atoms, 2,025 k-points) to 86 s (40 atoms, 77 k-points, cell with vacuum) on 16 vCPUs (AMD EPYC), summing to 5.7 min.", "Together these used 3.4 vCPU-hours.", "These runs were for 4 cuts of its faces together."]}}